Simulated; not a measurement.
{"material": "amorphous SiO₂/largely crystalline HfO₂ with an oxide layer of 50% Mg and 50% W", "family": "dipole layers between amorphous silica and largely crystalline hafnia", "design": {"dopant": "Mg", "codopant": "W", "share": 50}, "added_cations_1e14_per_cm2": {"Mg": 3.63, "W": 3.63}, "method": "Learned potentials made this structure. NEP89 quenched the two films, and PET-MAD relaxed them, and then, with every mass set to 25 u, melted the middle of the stack at 5000 K, held it at 3200 K for 4.5 ps, cooled it to 1400 K in 9 ps and then to 100 K, and relaxed it. r²SCAN at 500 eV (PAW, Γ point, dipole correction) then relaxed it for up to 12 steps, towards 0.12 eV/Å. Atoms tagged 0 stayed where the potentials put them, and those tagged 2 moved as one body. The undoped stacks' and crystalline oxides' values were calculated beforehand in the DFT code, with the same PAW files. A threshold shift is the vacuum step of a blank, which is the same stack with a layer of HfO₂, less this stack's.", "check_against_measurements": "This method missed its check: for six elements, differences between mean shifts were 0.32 V off, where 0.25 was allowed and predicting no change gives 0.44. That supports a large change's direction, and not its size. The other quantities are unchecked. No measured shift was compared for W.", "limits": "There is no silicon channel, gate metal or fixed charge, and the layer was put at the interface by hand. The potentials have no explicit long-range electrostatics. PET-MAD's energies favour large dipoles more than r²SCAN's do, so it probably exaggerates differences between layers. The slab's free faces can set its gap. The melt's height is fixed by an assumed volume for each oxide, which the added thickness mostly repeats.", "note": "This is one small glass. Its step scatters from glass to glass by 0.6 to 1.2 V, depending on the layer, so only the mean of many is a prediction. A state's shares are as the DFT code divides it among the atoms, and another division would give other shares.", "zero_of_the_shifts": "The blank only adds HfO₂ to HfO₂, which should shift nothing, yet its vacuum step lies 0.26 ± 0.05 V from that of the stack with no layer, for an unknown cause. So the zero of these shifts is unsure by about that much, and those from the blank were mostly more negative than the measured ones. This layer's mean shift is negative from the blank and positive from the stack with no layer, so the calculation doesn't show which way it moves a threshold.", "threshold_shift_of_all_cells_V": {"mean": -0.218, "standard_error": 0.084, "cells": 128, "mean_from_the_stack_with_no_layer": 0.047}, "r2SCAN": {"vacuum_step_hafnia_less_silica_eV": -0.68, "slab_gap_eV": 2.746, "highest_filled_state_shares": {"O": 0.93, "Si": 0.0, "Hf": 0.04, "Mg": 0.02, "W": 0.01}, "lowest_empty_state_shares": {"O": 0.37, "Si": 0.0, "Hf": 0.06, "Mg": 0.01, "W": 0.56}, "threshold_shift_V": -0.737, "largest_force_left_eV_per_angstrom": 0.107, "dopants": {"Mg": {"effective_coordination_number": 4.35, "oxygen_bond_angstrom": 2.062, "share_of_its_oxygens_on_Si": 0.19, "share_of_its_oxygens_on_Hf": 0.56}, "W": {"effective_coordination_number": 4.3, "oxygen_bond_angstrom": 1.823, "share_of_its_oxygens_on_Si": 0.17, "share_of_its_oxygens_on_Hf": 0.5}}, "Si_O_Si_bridges": 44, "oxygens_on_one_Si": 8, "O_O_bonds": 0}, "structure_from_the_learned_potentials": {"cell_angstrom": [10.5, 10.5, 30.0], "elements": "O O O O O O Si O O O O O Si Si O O Si O O Si O O Si Si O O O Si O Si Si O O O O O Si O O O Si O O Si Si Si O Si Si Si Si Si O O Si Si O O O O O Si O O Si O O O O O O O Hf O Hf Hf O Hf Hf Hf O Hf O O O O O O O Hf Hf O Hf Hf O O O O Hf O O O Hf O O O O Hf O O O O O Hf O O O Hf Hf Hf O Hf O O O Hf Hf O O O O O O O O O O Hf Hf O O O Hf O Mg W O O O Mg O O O O O O O O O Mg O O O O Mg W W W", "tags": "110111010000111101000011111101010110011010100010111110011111100110000001211121212222122121212111212211212112111221112111122221221122122221211122111111111111111111111111", "positions_angstrom": [[8.707, 5.012, 13.888], [6.525, 2.154, 12.065], [5.738, 10.232, 6.511], [7.601, 10.48, 10.998], [3.962, 6.547, 13.895], [4.616, 1.348, 10.603], [6.43, 6.566, 7.739], [2.37, 6.721, 11.724], [1.25, 0.537, 7.624], [0.655, 1.933, 5.504], [3.642, 8.702, 6.949], [6.142, 5.999, 9.261], [9.987, 5.953, 13.487], [5.215, 6.96, 10.197], [10.074, 1.299, 9.289], [6.065, 4.747, 14.919], [0.728, 7.141, 8.14], [2.248, 1.931, 9.638], [9.621, 7.134, 5.594], [8.644, 1.46, 8.478], [10.139, 5.967, 7.898], [3.02, 0.403, 5.831], [6.688, 9.325, 11.66], [9.445, 0.094, 15.502], [7.61, 8.352, 12.543], [1.927, 1.96, 17.478], [10.258, 6.191, 11.889], [3.56, 5.962, 12.469], [0.461, 9.756, 5.398], [5.153, 1.286, 12.11], [0.999, 1.764, 8.661], [4.829, 6.054, 11.468], [2.16, 6.698, 7.488], [0.852, 7.301, 9.718], [0.916, 0.66, 12.354], [4.944, 6.432, 7.025], [1.363, 0.512, 6.008], [7.842, 2.235, 9.702], [8.462, 9.796, 14.495], [7.773, 0.113, 8.252], [3.376, 0.762, 9.79], [8.379, 9.39, 6.082], [0.898, 5.387, 14.092], [7.14, 9.61, 7.139], [4.124, 10.233, 6.888], [3.674, 7.267, 7.66], [9.067, 1.836, 12.178], [10.28, 2.947, 6.488], [0.902, 7.195, 11.302], [8.24, 8.251, 14.027], [1.832, 9.891, 12.009], [10.422, 1.705, 13.027], [3.042, 4.428, 12.696], [0.056, 8.493, 7.545], [9.87, 8.713, 6.092], [7.8, 1.593, 11.206], [10.173, 1.304, 14.641], [0.768, 8.683, 11.91], [9.656, 7.447, 14.05], [0.645, 3.137, 12.958], [7.077, 1.797, 18.721], [9.252, 5.818, 6.541], [8.962, 2.128, 7.026], [5.919, 8.358, 10.63], [1.779, 4.055, 13.662], [9.746, 4.379, 5.898], [3.961, 7.389, 9.255], [6.796, 8.162, 7.802], [7.65, 5.815, 6.947], [4.055, 0.388, 8.382], [0.745, 3.134, 7.804], [2.63, 10.063, 10.591], [5.22, 6.69, 23.071], [1.938, 4.478, 17.372], [5.281, 0.414, 19.282], [8.411, 5.749, 18.922], [5.219, 2.806, 24.545], [7.007, 8.394, 20.538], [3.47, 4.102, 24.175], [1.889, 0.709, 19.265], [1.72, 2.806, 24.547], [6.971, 9.353, 24.172], [10.47, 0.323, 22.786], [6.97, 2.852, 22.59], [5.348, 10.497, 17.368], [5.222, 8.058, 24.542], [5.22, 10.498, 24.597], [10.396, 6.698, 18.947], [3.468, 2.851, 22.59], [1.835, 5.85, 18.964], [3.47, 9.352, 24.172], [8.871, 9.491, 20.68], [6.968, 4.102, 24.175], [10.499, 2.905, 20.517], [5.154, 9.452, 20.722], [3.768, 4.645, 19.051], [3.47, 0.324, 22.783], [2.929, 10.485, 15.815], [8.718, 6.688, 23.073], [10.473, 8.103, 22.586], [1.519, 9.5, 20.473], [8.662, 1.68, 20.885], [10.47, 9.35, 24.174], [3.394, 7.199, 19.016], [3.471, 5.575, 22.786], [3.406, 9.838, 18.886], [5.548, 1.719, 20.904], [1.72, 6.688, 23.07], [1.632, 1.655, 20.951], [1.222, 4.294, 19.969], [5.228, 6.956, 20.858], [8.72, 8.057, 24.544], [8.72, 10.499, 24.602], [7.038, 2.956, 20.416], [3.675, 1.914, 19.159], [2.929, 9.686, 13.174], [10.471, 2.85, 22.593], [8.69, 0.417, 19.112], [10.414, 8.181, 20.515], [5.21, 6.15, 18.984], [9.685, 3.93, 16.072], [5.221, 1.439, 23.072], [3.471, 8.101, 22.588], [1.72, 5.248, 24.598], [5.22, 5.248, 24.599], [5.454, 6.652, 15.185], [1.72, 1.438, 23.074], [8.721, 2.808, 24.547], [4.934, 6.924, 17.061], [7.029, 9.8, 19.118], [8.716, 5.248, 24.601], [6.968, 5.574, 22.785], [1.694, 6.952, 20.893], [6.974, 8.103, 22.587], [1.72, 8.057, 24.541], [6.972, 0.326, 22.784], [1.721, 10.498, 24.6], [3.341, 8.472, 20.54], [10.469, 4.102, 24.176], [7.21, 7.453, 14.938], [6.518, 4.721, 19.601], [8.657, 6.891, 20.86], [8.722, 1.44, 23.076], [10.468, 5.574, 22.787], [6.678, 1.151, 16.585], [4.09, 10.37, 14.54], [4.823, 8.824, 15.083], [4.013, 1.666, 13.166], [1.585, 7.282, 17.102], [4.175, 8.95, 17.136], [8.929, 4.07, 19.884], [5.352, 1.1, 15.039], [10.463, 1.47, 19.018], [10.22, 9.26, 18.55], [4.569, 3.164, 16.744], [7.488, 2.597, 15.45], [5.571, 10.208, 12.509], [6.999, 7.188, 18.879], [2.41, 3.303, 14.923], [4.528, 3.021, 14.694], [7.569, 4.984, 17.159], [0.085, 9.449, 15.914], [8.67, 0.501, 16.86], [9.151, 7.05, 16.832], [0.911, 3.098, 16.217], [3.279, 3.231, 17.913], [7.998, 4.26, 15.535], [0.008, 8.082, 17.157]]}, "structure_after_r2SCAN": {"cell_angstrom": [10.5, 10.5, 30.0], "elements": "O O O O O O Si O O O O O Si Si O O Si O O Si O O Si Si O O O Si O Si Si O O O O O Si O O O Si O O Si Si Si O Si Si Si Si Si O O Si Si O O O O O Si O O Si O O O O O O O Hf O Hf Hf O Hf Hf Hf O Hf O O O O O O O Hf Hf O Hf Hf O O O O Hf O O O Hf O O O O Hf O O O O O Hf O O O Hf Hf Hf O Hf O O O Hf Hf O O O O O O O O O O Hf Hf O O O Hf O Mg W O O O Mg O O O O O O O O O Mg O O O O Mg W W W", "tags": "110111010000111101000011111101010110011010100010111110011111100110000001211121212222122121212111212211212112111221112111122221221122122221211122111111111111111111111111", "positions_angstrom": [[8.785, 5.147, 13.967], [6.561, 2.195, 12.071], [5.738, 10.232, 6.511], [7.63, 10.506, 11.045], [4.035, 6.527, 13.946], [4.625, 1.466, 10.602], [6.43, 6.566, 7.739], [2.441, 6.992, 11.817], [1.25, 0.537, 7.624], [0.655, 1.933, 5.504], [3.642, 8.702, 6.949], [6.142, 5.999, 9.261], [10.053, 6.091, 13.543], [5.23, 6.985, 10.198], [10.076, 1.291, 9.279], [6.161, 4.845, 15.049], [0.728, 7.141, 8.14], [2.254, 1.943, 9.621], [9.621, 7.134, 5.594], [8.644, 1.46, 8.478], [10.139, 5.967, 7.898], [3.02, 0.403, 5.831], [6.685, 9.366, 11.697], [9.514, 0.181, 15.558], [7.546, 8.439, 12.682], [2.084, 2.21, 17.593], [10.348, 6.306, 11.944], [3.567, 6.072, 12.49], [0.461, 9.756, 5.398], [5.169, 1.367, 12.107], [0.999, 1.764, 8.661], [4.83, 6.106, 11.477], [2.16, 6.698, 7.488], [0.885, 7.312, 9.722], [0.99, 0.835, 12.296], [4.944, 6.432, 7.025], [1.363, 0.512, 6.008], [7.845, 2.244, 9.693], [8.441, 9.853, 14.668], [7.773, 0.113, 8.252], [3.41, 0.809, 9.796], [8.379, 9.39, 6.082], [0.953, 5.52, 14.166], [7.14, 9.61, 7.139], [4.124, 10.233, 6.888], [3.674, 7.267, 7.66], [9.113, 1.922, 12.142], [10.28, 2.947, 6.488], [0.952, 7.331, 11.318], [8.253, 8.328, 14.138], [1.857, 10.013, 12.042], [10.451, 1.801, 13.028], [2.937, 4.571, 12.583], [0.056, 8.493, 7.545], [9.87, 8.713, 6.092], [7.831, 1.627, 11.212], [10.174, 1.317, 14.586], [0.752, 8.844, 11.857], [9.704, 7.594, 14.071], [0.636, 3.252, 13.068], [7.275, 1.986, 18.845], [9.252, 5.818, 6.541], [8.962, 2.128, 7.026], [5.965, 8.371, 10.646], [1.806, 4.184, 13.683], [9.746, 4.379, 5.898], [3.961, 7.389, 9.255], [6.796, 8.162, 7.802], [7.65, 5.815, 6.947], [4.055, 0.388, 8.382], [0.745, 3.134, 7.804], [2.729, 10.118, 10.659], [5.428, 6.895, 23.194], [2.175, 4.729, 17.461], [5.481, 0.596, 19.4], [8.6, 5.93, 19.036], [5.427, 3.011, 24.667], [7.214, 8.581, 20.656], [3.678, 4.307, 24.297], [2.056, 0.896, 19.381], [1.928, 3.012, 24.669], [7.179, 9.558, 24.294], [10.678, 0.528, 22.908], [7.178, 3.057, 22.712], [5.538, 10.632, 17.485], [5.43, 8.263, 24.665], [5.428, 10.704, 24.719], [10.608, 6.897, 19.057], [3.676, 3.056, 22.712], [2.04, 6.062, 19.082], [3.678, 9.558, 24.294], [9.083, 9.684, 20.777], [7.176, 4.307, 24.297], [10.699, 3.096, 20.633], [5.352, 9.642, 20.84], [4.0, 4.84, 19.168], [3.678, 0.529, 22.905], [3.112, 10.469, 15.95], [8.926, 6.894, 23.195], [10.681, 8.308, 22.708], [1.708, 9.692, 20.602], [8.864, 1.874, 21.006], [10.678, 9.555, 24.296], [3.611, 7.398, 19.149], [3.679, 5.78, 22.908], [3.591, 10.039, 19.022], [5.749, 1.915, 21.016], [1.928, 6.893, 23.192], [1.824, 1.839, 21.064], [1.444, 4.446, 20.013], [5.449, 7.146, 20.98], [8.928, 8.262, 24.666], [8.928, 10.704, 24.724], [7.245, 3.145, 20.538], [3.85, 2.098, 19.285], [2.877, 9.817, 13.286], [10.679, 3.055, 22.715], [8.874, 0.616, 19.211], [10.614, 8.38, 20.633], [5.423, 6.352, 19.098], [9.825, 4.032, 16.109], [5.429, 1.644, 23.194], [3.679, 8.307, 22.71], [1.928, 5.453, 24.72], [5.428, 5.453, 24.721], [5.512, 6.734, 15.264], [1.928, 1.644, 23.196], [8.929, 3.013, 24.669], [5.078, 7.085, 17.144], [7.224, 9.992, 19.251], [8.924, 5.453, 24.723], [7.176, 5.78, 22.907], [1.898, 7.138, 21.014], [7.182, 8.308, 22.709], [1.928, 8.262, 24.664], [7.18, 0.532, 22.906], [1.929, 10.703, 24.722], [3.541, 8.673, 20.668], [10.677, 4.307, 24.298], [7.309, 7.452, 15.069], [6.742, 4.932, 19.727], [8.859, 7.082, 20.98], [8.93, 1.645, 23.198], [10.676, 5.78, 22.909], [6.823, 1.244, 16.619], [4.17, 10.452, 14.566], [4.984, 8.917, 14.995], [4.083, 1.742, 13.222], [1.808, 7.521, 17.224], [4.301, 9.141, 17.23], [9.138, 4.263, 20.002], [5.422, 1.185, 15.102], [10.645, 1.665, 19.138], [10.436, 9.453, 18.635], [4.704, 3.285, 16.849], [7.598, 2.727, 15.546], [5.534, 10.27, 12.481], [7.203, 7.389, 18.979], [2.538, 3.496, 14.932], [4.65, 3.121, 14.811], [7.772, 5.123, 17.268], [0.202, 9.587, 15.954], [8.815, 0.64, 16.939], [9.361, 7.206, 16.94], [1.13, 3.436, 16.343], [3.462, 3.426, 18.064], [8.125, 4.39, 15.632], [0.204, 8.267, 17.248]]}, "run_times": ["melt and quench of 2 cells with the learned potential PET-MAD, 64 runs (168 atoms): 2,163 to 6,279 s each on 4 vCPUs (AMD EPYC, Intel Xeon).", "r²SCAN relaxation, 128 runs (168 atoms): 108 to 1,215 s each on 16 vCPUs (AMD EPYC, Intel Xeon).", "HSE06 single point, 4 runs (168 atoms): 489 to 774 s each on 16 vCPUs (AMD EPYC)."]}